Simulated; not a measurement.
{"formula": "NiIn", "space_group": "P6/mmm", "property": "vacancy", "of": {"defect": "Ni vacancy", "charge": 0}, "method": {"name": "r²SCAN supercell, relaxed in a fixed cell", "program": "dft", "known_error": "In 25 pure metals the vacancy's energy was 0.3 eV from the measured one on average and up to 1.1 eV off; no alloy or metallic compound was checked, and of magnetic compounds only two oxides, whose O vacancies were 0.3 and 0.9 eV too high."}, "notes": ["It is in a supercell of 48 atoms that repeats every 10.1 Å.", "In the compound the chemical potential of Ni is at most its element's, and wherever it is lower, the vacancy costs less by as much."], "caution": "The crystal's structure or ground state is in some doubt; see the notes after the results.", "structure": {"cell": {"a": 5.222, "c": 4.323}, "sites": [["Ni", "3f", 0.5, 0, 0], ["In", "1a", 0, 0, 0], ["In", "2d", "1/3", "2/3", 0.5]], "relaxed_in": "r²SCAN", "starting_structure": "a calculated one from the Materials Project"}, "values": {"formation_energy_with_its_atom_put_in_its_element_eV": 1.16, "the_same_with_no_atom_moved_eV": 1.25, "element_as": "ferromagnetic fcc Ni (space group Fm-3m)", "change_of_net_moment_muB": 0.0}, "ground_state": {"method": "r²SCAN", "program": "dft", "energy_above_hull_meV_per_atom": 0, "magnetic_order": "none"}, "notes_on_the_results": {"notes": ["Relaxing moves the nearest atoms: 4 Ni by 0.04 Å outwards on average; 6 In by 0.06 Å inwards on average.", "A learned potential (PET-OMat) gave DFT its first guess, and found no other low minimum by pushing the atoms around this vacancy.", "The remaining notes are on the crystal's structure and ground state.", "Learned potentials relaxed some other structures of this formula and put them higher, and DFT didn't calculate them, so one may still be lower."]}, "run_times": {"this_property": ["The learned potential PET-OMat, relaxations of a supercell with a vacancy (47 atoms, 1 defect position): 24 s on 16 vCPUs (Intel Xeon).", "r²SCAN relaxation in a fixed cell, 2 runs (3×3×3 k-mesh): 2.1 min (48 atoms, 4 steps) and 3.6 min (47 atoms, 3 steps) on 16 vCPUs (AMD EPYC).", "r²SCAN single point, 4 runs (47 atoms): from 34 s (3×3×3 k-mesh) to 4.3 min (6×6×6 k-mesh) on 16 vCPUs (AMD EPYC), summing to 11 min.", "r²SCAN single point, 2 runs (6 atoms): 6 s (216 k-points) and 30 s (1,728 k-points) on 4 vCPUs (AMD EPYC).", "Together these used 4.5 vCPU-hours.", "Its runs, timed or not, include those on the perfect crystal, but not any shared ones behind its element's energy."]}}